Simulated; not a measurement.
{"formula": "NaCaRhH6", "space_group": "F-43m", "property": "effective masses", "method": {"name": "r²SCAN without spin–orbit coupling or phonons, as the bare bands' conductivity masses, averaged over each edge's carriers at 300 K", "program": "The DFT code and BoltzTraP2 26.3.1"}, "notes": ["The distance to the next band is the least at one k-point, among the states within 0.1 eV of the edge.", "Coordinates of k are in the reciprocal axes of the conventional cell.", "The remaining notes are on the crystal's structure and ground state.", "The gap in r²SCAN is typically 20 to 30% too narrow, by our tests."], "caution": "Some of these results are doubtful; see the notes after them.", "structure": {"cell": {"a": 7.16}, "sites": [["Na", "4a", 0, 0, 0], ["Ca", "4b", 0.5, 0.5, 0.5], ["Rh", "4c", 0.25, 0.25, 0.25], ["H", "24g", 0.0193, 0.25, 0.25]], "relaxed_in": "r²SCAN", "starting_structure": "a calculated one, made by putting other elements into a structure from the Materials Project or the Crystallography Open Database and relaxing it with the learned potential PET-OMat"}, "values": {"electron_mass_mₑ": 0.53, "electron_density_of_states_mass_mₑ": 1.1, "effective_density_of_conduction_states_at_300_K_per_cm3": 2.8e+19, "conduction_bottom_at": "X", "distance_to_the_next_conduction_band_eV": 2.86, "hole_mass_mₑ": 8.7, "hole_density_of_states_mass_mₑ": 35, "effective_density_of_valence_states_at_300_K_per_cm3": 5.2e+21, "valence_top_at": "near k = (0.48, 0.48, 0.01)", "distance_to_the_next_valence_band_eV": 0.0}, "ground_state": {"method": "r²SCAN", "program": "dft", "energy_above_hull_meV_per_atom": 0, "magnetic_order": "none"}, "notes_on_the_results": {"notes": ["The valence band comes within 0.02 eV of its top at L too.", "HSE06 puts a band edge in another valley, so the masses may differ from these."], "on_the_method": {"known_error": "We have no test on bands as narrow as its holes', whose masses depend strongly on the functional, and whose real carriers often hop as small polarons."}}, "run_times": {"this_property": ["r²SCAN single point with band energies, 5 runs (9 atoms, 5×5×5 k-mesh): from 4 s (bands at 15 k-points) to 12 s (bands at 150 k-points) on 4 vCPUs, summing to 36 s.", "r²SCAN single point with band energies, 2 runs (9 atoms, 5×5×5 k-mesh, bands at 320 k-points): 5 to 7 s each on 16 vCPUs (AMD EPYC).", "BoltzTraP2, band interpolation and Boltzmann transport (9 atoms, 6 bands, 402 irreducible k-points): 30 s on 4 vCPUs (AMD EPYC).", "Together these used 7.6 vCPU-minutes."]}}